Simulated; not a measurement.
{"formula": "SrCd5Cl12", "space_group": "C2/m", "property": "band gap", "method": {"name": "HSE06, without phonons or spin–orbit coupling, but for the values that name the coupling", "program": "dft"}, "notes": ["Whether the gap is direct is left open, since the calculated cell is nearly 3 copies of a smaller one, whose bands it folds together."], "values": {"band_gap_eV": 5.0, "gap_type": null, "least_direct_gap_eV": null, "band_gap_with_spin_orbit_eV": 5.0}, "structure": {"cell": {"a": 6.776, "b": 11.736, "c": 11.809, "beta": 101.03}, "sites": [["Sr", "2a", 0, 0, 0], ["Cd", "2d", 0, 0.5, 0.5], ["Cd", "4g", 0, 0.3333, 0], ["Cd", "4h", 0, 0.1665, 0.5], ["Cl", "4i", 0.1249, 0, 0.3779], ["Cl", "4i", 0.3179, 0, 0.8715], ["Cl", "8j", 0.1275, 0.3339, 0.3807], ["Cl", "8j", 0.2232, 0.1804, 0.1287]], "relaxed_in": "r²SCAN+rVV10", "starting_structure": "a calculated one from the Alexandria database"}, "ground_state": {"method": "r²SCAN+rVV10", "program": "dft", "energy_above_hull_meV_per_atom": 31, "band_gap_eV": 4.19, "magnetic_order": "none"}, "notes_on_the_results": {"notes": ["Spin–orbit coupling doesn't change the gap in r²SCAN on this structure, and so is taken not to change HSE06's."], "on_the_method": {"known_error": "In our tests on ten ionic halides to which it gave 4 to 6 eV, HSE06 was 1.1 to 2.6 eV narrower than the measured band gap."}}, "run_times": {"this_property": ["HSE06 single point with band energies (18 atoms, 12 k-points, bands at 6 k-points): 32 s on 16 vCPUs (Intel Xeon).", "r²SCAN single point (18 atoms, 24 k-points): 14 s on 4 vCPUs (Intel Xeon).", "r²SCAN single point (18 atoms, 108 k-points): 14 s on 16 vCPUs (Intel Xeon).", "r²SCAN single point with band energies, 2 runs (18 atoms, 24 k-points): 19 s (bands at 35 k-points) and 21 s (bands at 77 k-points) on 16 vCPUs (Intel Xeon).", "r²SCAN+SOC single point with band energies (18 atoms, 24 k-points, with a search for the band edges over many further k-points): 37 s on 16 vCPUs (Intel Xeon).", "Together these used 34 vCPU-minutes.", "Of these, the runs added for a study of the band edges with spin–orbit coupling (methods run: r²SCAN, r²SCAN+SOC) used 25 vCPU-minutes.", "A calculation may also rest on runs that weren't added for it."]}}